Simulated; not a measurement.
{"formula": "YZn8", "space_group": "I4/mmm", "property": "Bader charges", "method": {"name": "r²SCAN, with Bader's analysis of the density", "program": "our DFT code", "known_error": "In our tests on over 100 crystals, our DFT code's and VASP's mean charges of an element differed by 0.01 e in the median, and by about 0.3 e at most, in perchlorates, where our DFT code's match a calculation with all the electrons."}, "notes": ["Sites are numbered by element in the order of the structure's list, and are given only where an element's atoms differ by 0.05 e or more.", "A Bader charge is not an oxidation state: in a salt it's usually smaller, and in an alloy it also counts how the atoms share the space.", "Our own script averages the atoms' charges, and gives any maximum of the density on a bond between two like atoms of a non-metal or metalloid to those atoms.", "Electrons between the atoms, as in an electride, count as an atom's unless the density has a maximum there."], "structure": {"cell": {"a": 8.405, "c": 4.107}, "sites": [["Y", "2a", 0, 0, 0], ["Zn", "8h", 0.3179, 0.3179, 0], ["Zn", "8i", 0.3473, 0, 0]], "relaxed_in": "r²SCAN", "starting_structure": "a calculated one from the Alexandria database"}, "values": {"mean_charges_e": {"Y": 1.48, "Zn": -0.18}, "charges_of_unlike_sites_e": {"Zn1": -0.24, "Zn2": -0.13}, "mean_basin_volumes_Å3": {"Y": 15.4, "Zn": 16.2}}, "ground_state": {"method": "r²SCAN", "program": "our DFT code", "energy_above_hull_meV_per_atom": 173, "magnetic_order": "none"}, "run_times": {"this_property": ["Our DFT code, r²SCAN single point with Bader charges (9 atoms, 648 k-points): 14 s on 4 vCPUs (AMD EPYC)."]}}